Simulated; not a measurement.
{"step": "Al(CH3)Cl* → Al(CH3)* + Cl*", "face": "RuAl(100)", "about": "Part of a network of reactions for the thermal atomic layer deposition of RuAl on itself. The slab was cut from the crystal at rev-vdW-DF2's lattice (a = 2.993 Å), and is 8.8 Å thick, with its lowest 57% of atoms held and Al outermost. In rev-vdW-DF2 it had the lowest surface energy of 8 endings of 5 low-index faces that aren't polar, each in its smallest cell, at chemical potentials midway between those of the film's equilibria with its two neighbouring solids. In rev-vdW-DF2's tests of this slab with Cl, CO and an adatom, a finer k-mesh than the energies' moved an energy of adsorption by up to 0.02 eV (0.9%), a wider cell (where the site was the same) by 0.02 eV (0.9%), and more held layers by 0.02 eV (1.2%), where the percentages are of those energies' mean size.", "method": "Plane-wave PAW DFT in our DFT code. rev-vdW-DF2 made the structures and vibrations, from starts that learned potentials proposed, and r²SCAN+rVV10, optB88-vdW and RPBE are single points on those structures. optB88-vdW is close kin to rev-vdW-DF2, so their agreement shows little, and RPBE has no dispersion, so it binds large fragments too weakly. A star marks what is adsorbed. Each fragment is alone in its cell on a clean face, where a film that grows is crowded and rough. Energies are electronic, with no zero-point energy unless they say so. The slab is Al48Ru36, with its lowest 48 atoms held, in a cell of 1.07 nm² by 27.5 Å, with a dipole correction. Its k-mesh is 2×2 shifted for structures and 3×3 for energies, which are extrapolated from a Gaussian smearing of 0.2 eV. Each energy had a search for lower electronic states. rev-vdW-DF2's also tested for a magnet, and the other methods have spin only where it found one. Wavenumbers are with the slab held still, so by the reduced mass the stretch of a bond to one of its atoms is too low, by up to about half where that atom is much the lighter. Reactants and products are each at their lowest found, and apart, from runs that aren't among those timed here. Atoms count as bonded within 1.22 times the sum of their covalent radii plus 0.1 Å, and hollows of different stacking aren't told apart.", "search": "The learned potential PET-MAD began 18 scans and 40 guesses with the bonds half made, and refined the lowest, which it also tried at 24 other places. Another learned potential climbed from 32 copies of the lowest tops. DFT tried 4 of the lowest paths, and a lower one may exist. Moves between sites and conformers are taken to be faster than the step. One calculator jumped between all these structures, which is the likely cause of any warning on its trajectory's energy.", "known_errors": ["Against 15 barriers of small molecules on Ru, Rh, Ir and NiAl, derived from measurements (three are those of functionals that match molecular beams, one of them RPBE), the mean absolute error was 0.41 eV (46% of the mean size) in rev-vdW-DF2, 0.50 (55%) in r²SCAN+rVV10, 0.35 (39%) in optB88-vdW and 0.16 (18%) in RPBE. On average rev-vdW-DF2 put the 7 from the gas 0.56 eV (77%) too low, the 5 splittings on the surface 0.29 eV (31%) too low and the 3 recombinations 0.28 eV (22%) too high. In rev-vdW-DF2, 29 differences between them of over 0.2 eV (0.87 on average) were 58% off, and 86% had the right sign. So rev-vdW-DF2 missed our pass mark (0.2 eV and 25%, with differences under 50% off and 85% right in sign). RPBE met it. Trends between faces are barely tested. No measured case had a halogen, a precursor or a large ligand, or was on Mo or a silicide.", "In all 26 whole reactions that were checked against tabulated enthalpies (of metal halides, carbonyls and RuO₄), all four methods put the way from the gaseous precursor to the film too far uphill, by a mean 1.6 to 1.9 eV a molecule (47% to 57% of the mean size). Their spread doesn't show this error, and how it's shared among the steps is unknown.", "A random 162 steps were searched again on PET-MAD alone, about three times as hard and from another seed. In rev-vdW-DF2 its top was over 0.1 eV lower (about 14% of a typical barrier) in 24, and that much higher in 11. Only 10 of the lower ones were converged saddles that lead to the products, and those were at most 0.5 eV lower.", "As a test of the program alone, VASP made r²SCAN+rVV10 single points on the same structures for 1099 steps of smaller fragments without spin. Its barriers differed from our DFT code's by a mean 0.004 eV (0.6% of their mean size), and by at most 0.03."], "outcome": "The top is a saddle that was converged on DFT's forces, with a negative curvature along its mode. DFT relaxations from its two sides gave the structures before and after it. Those could stop at 0.05 eV/Å, so either may be a shelf and no true minimum.", "top_above_the_reactants_eV": {"rev-vdW-DF2": 0.58, "r²SCAN+rVV10": 0.73, "optB88-vdW": 0.55, "RPBE": 0.52, "range": "0.21 eV, 35% of their mean size (0.18 eV without RPBE)"}, "reaction_energy_eV": {"rev-vdW-DF2": 0.46, "r²SCAN+rVV10": 0.69, "optB88-vdW": 0.49, "RPBE": 0.42, "range": "0.27 eV, 52% of their mean size (0.23 eV without RPBE)", "signs": "agree"}, "rates": {"about": "By transition-state theory, at kT/h over the highest in free energy of the top and the two sides, with no tunnelling, diffusion or count of equivalent paths. Where two fragments meet, a constant is per site, and is to be multiplied by both coverages. The adsorbate's atoms vibrate harmonically on a rigid slab, with imaginary modes and those under 50 cm⁻¹ raised to that, which understates the entropy of what is loosely bound.", "°C": [200, 300, 400], "forward": {"rev-vdW-DF2_zero_point_change_to_the_top_eV": -0.02, "rev-vdW-DF2_prefactor_over_the_top_at_300_°C_per_s": "1.2e+13", "log10_rate_constant_per_s": {"rev-vdW-DF2": [7.1, 8.1, 8.9], "r²SCAN+rVV10": [5.4, 6.8, 7.7], "optB88-vdW": [7.4, 8.4, 9.1], "RPBE": [7.7, 8.7, 9.3], "range": [2.3, 1.9, 1.6], "range_without_RPBE": [2.0, 1.6, 1.4]}}, "backward": {"rev-vdW-DF2_zero_point_change_to_the_top_eV": 0.01, "rev-vdW-DF2_prefactor_over_the_top_at_300_°C_per_s": "8.9e+12", "log10_rate_constant_per_s": {"rev-vdW-DF2": [11.6, 11.8, 12.0], "r²SCAN+rVV10": [12.3, 12.5, 12.5], "optB88-vdW": [12.2, 12.3, 12.4], "RPBE": [11.7, 11.9, 12.1], "range": [0.7, 0.7, 0.5], "range_without_RPBE": [0.7, 0.7, 0.5]}}}, "in_rev-vdW-DF2": {"apart": {"Al(CH3)Cl*": "Al to 4 Al and 1 Ru; Cl to 1 Al", "Al(CH3)*": "Al to 4 Al and 1 Ru; C to 1 Al", "Cl*": "Cl to 1 Al"}, "along_the_path": {"before": {"eV_against_the_top_on_the_structures_mesh": -0.59, "parting_Al1–Cl6_Å": 2.31, "bonded": "Al to 4 Al and 1 Ru; Cl to 1 Al"}, "top": {"eV_against_the_top_on_the_structures_mesh": 0.0, "parting_Al1–Cl6_Å": 3.84, "bonded": "Al to 4 Al and 1 Ru; Cl to 2 Al"}, "after": {"eV_against_the_top_on_the_structures_mesh": -0.05, "parting_Al1–Cl6_Å": 4.67, "bonded": "Al to 4 Al and 1 Ru; Cl to 1 Al"}}, "at_the_top": {"bonds_to_the_slab_Å": {"Al1–Ru(s)": [2.33], "Al1–Al(s)": [2.86, 2.87, 2.88, 2.89], "Cl6–Al(s)": [2.35, 2.79]}, "own_bonds_Å": {"Al1–C2": 1.96, "C2–H3": 1.1, "C2–H4": 1.1, "C2–H5": 1.1}, "bader_charge_e": 0.1, "bader_charges_e": {"Al1": 1.66, "C2": -0.75, "H3": 0.01, "H4": 0.03, "H5": 0.01, "Cl6": -0.87}, "work_function_eV": {"clean": 3.36, "with_it": 3.67}, "d_band_centre_of_the_bonded_atoms_when_clean_eV": -1.24, "largest_move_of_a_slab_atom_Å": 0.69, "wavenumbers_cm-1": "16i 20 55 68 82 131 144 216 262 617 625 650 1167 1390 1393 2936 3015 3019", "structure_Å": "Al1 0.00 0.00 1.76; C2 0.01 0.00 3.72; H3 0.91 0.48 4.12; H4 -0.88 0.55 4.09; H5 -0.04 -1.02 4.11; Cl6 -3.75 0.63 2.28; Ru(s) -0.03 -0.02 -0.57; Al(s) -0.50 2.27 0.07; Al(s) 2.27 0.44 0.08; Al(s) -2.34 -0.45 0.13; Al(s) 0.44 -2.31 0.10; Al(s) -4.53 1.21 0.13"}}, "run_times": ["a search for a fragment's poses with the learned potential PET-MAD (90 atoms): 649 s on 16 vCPUs (AMD EPYC).", "a search for a step's saddles with the learned potential PET-MAD (90 atoms): 1,358 s on 16 vCPUs (AMD EPYC).", "rev-vdW-DF2 search for a saddle and its ends in our DFT code, with the learned potential PET-MAD choosing the steps, 2 runs (90 atoms): 412 to 1,009 s each on 16 vCPUs (AMD EPYC).", "rev-vdW-DF2 relaxation of a slab in our DFT code (84 atoms): 28 s on 16 vCPUs (AMD EPYC).", "rev-vdW-DF2 single point on a slab in our DFT code, with a search for lower electronic states, 3 runs (84 to 90 atoms): 16 to 297 s each on 16 vCPUs (AMD EPYC).", "r²SCAN+rVV10 single point on a slab in our DFT code, with a search for lower electronic states, 2 runs (84 to 90 atoms): 105 to 162 s each on 16 vCPUs (AMD EPYC).", "optB88-vdW single point on a slab in our DFT code, with a search for lower electronic states, 2 runs (84 to 90 atoms): 30 to 88 s each on 16 vCPUs (AMD EPYC).", "RPBE single point on a slab in our DFT code, with a search for lower electronic states, 2 runs (84 to 90 atoms): 25 to 50 s each on 16 vCPUs (AMD EPYC).", "searches for saddles and their ends with a learned potential, and not DFT (90 atoms): 15 s on one shared H100.", "rev-vdW-DF2 force constants of an adsorbate by finite differences in our DFT code (90 atoms): 758 s on 16 vCPUs (AMD EPYC)."]}